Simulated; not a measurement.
{"formula": "RbLiMo3O10", "space_group": "Pnma", "property": "barrier to an ion's migration", "of": {"ion": "Li", "charge": 1, "mechanism": "vacancy", "path": "the easiest that leads in all three directions"}, "method": {"name": "r²SCAN in a supercell, on paths from nudged elastic bands in the learned potential PET-MAD", "program": "The DFT code, with UPET 0.3.1 and ASE 3.30 for the paths", "known_error": ""}, "notes": ["The barrier is the least energy, above the lowest form of one isolated vacancy, at which the hops that were found join into one network in three directions. The energy to make the vacancy, its binding to other defects, and zero-point motion are left out.", "The supercell has 120 atoms and repeats every 11.5 Å, with the crystal's lattice held. The vacancy is made by removing Li⁺, against a uniform background charge, so no polaron goes with it.", "The potential's own figures and the size corrections come from structures that the learned potential PET-MAD relaxed and DFT didn't. The potential was trained on r²SCAN, and has no notion of charge.", "Each energy has its own size correction, for the strain between the defect and its periodic copies, which the potential finds in a cell of 240 atoms.", "The search follows a limited number of forms and hops, and can miss a lower path.", "Fixed settings of the search for hops, unless a run says otherwise: BFGS relaxes the defect's forms to 0.015 eV/Å or for 150 steps, whichever comes first. Each hop is first relaxed halfway along, in up to 5 of the roomiest ways past the atoms in between. Only hops that may bear on a barrier, and a few more, get a band, by one of those ways. Another way gets one only if its middle lies below that band's top, so a lower way can be missed. A band starts with 5 to 9 images between its ends, and has springs of 1 eV/Å² and the improved tangent. FIRE moves it to 0.3 eV/Å or for 25 steps, and then, with its top image climbing and looser limits for the others, to 0.04 eV/Å or for 80 steps. A band that passes a resting place is split there. A top image that hasn't settled is then moved on its own, by BFGS. A hop is given up if its ends relax to other places, if over 0.12 eV/Å is left on its top image, or if an atom jumps over 2.2 Å between images. In a larger cell BFGS relaxes each form and saddle to 0.01 eV/Å or for 110 steps, with a saddle kept from moving along its unstable mode, or along its band if none is found. It counts as lost there if its fastest atom's distance to one of its 4 nearest neighbours changes by over 0.3 Å. Any band still running 120 minutes into the search is stopped, and so is any relaxation at 180 minutes.", "Fixed settings of the denser bands in PET-MAD: up to 12 hops that still have no saddle, and may decide the easiest path or the barrier that was asked for, get such bands from two starts, and keep the lower. Those have 7 to 35 images between their ends, whatever number the run has set, and springs of 5 eV/Å². FIRE moves them whole for up to 250 steps, and only then do their top images climb, by BFGS. They are given up 220 minutes into the search, and in this potential the search's other two limits on time are 180 minutes longer than usual.", "Fixed settings of DFT's correction of a hop: it takes up to 10 quasi-Newton steps, which start from the potential's force constants and move no atom over 0.2 Å. They end once the next is predicted to change the energy by under 0.02 eV, or 0.06 after the last that is allowed, and that change is added. A saddle whose first forces reach 0.15 eV/Å (rms) is also tested by a step off it, if any step is left.", "The remaining notes are on the crystal's structure and ground state.", "In a wide-gap oxide of Ti, V, Nb, Ta, Mo or W, the gap in r²SCAN is typically 0 to 15% below the measured edge of absorption, by our tests."], "structure": {"cell": {"a": 8.643, "b": 7.542, "c": 13.705}, "sites": [["Rb", "4c", 0.0966, 0.25, 0.0979], ["Li", "4c", 0.0605, 0.25, 0.8489], ["Mo", "4c", 0.1745, 0.25, 0.5993], ["Mo", "8d", 0.1318, 0.0016, 0.3977], ["O", "4c", 0.1299, 0.25, 0.4339], ["O", "4c", 0.1558, 0.25, 0.7236], ["O", "4c", 0.372, 0.25, 0.5766], ["O", "4c", 0.418, 0.25, 0.9111], ["O", "8d", 0.1008, 0.0323, 0.2765], ["O", "8d", 0.1142, 0.0132, 0.5657], ["O", "8d", 0.1723, 0.0428, 0.9087]], "relaxed_in": "r²SCAN", "starting_structure": "a measured one from the Crystallography Open Database"}, "values": {"barrier_in_all_three_directions_eV": 1.36, "hops_calculated_in_DFT": [{"between": "two Li sites", "length_Å": 5.7, "saddle_above_the_lowest_form_eV": 1.18}, {"between": "two Li sites", "length_Å": 5.1, "direction": "in the ac plane", "saddle_above_the_lowest_form_eV": 1.36}], "neighbours_of_the_moving_ion": {"at_the_limiting_saddle": "2 O at 1.73 to 2.02 Å, 2 more O at 2.15 to 2.26 Å and 2 Mo at 2.53 to 2.73 Å", "nearest_other_atom_there": "O at 2.58 Å", "nearest_O_there_had_they_not_moved": "1.48 to 1.98 Å", "nearest_O_when_it_is_on_its_lattice_site": "4 at 1.90 to 2.01 Å"}, "size_correction_in_the_barrier_eV": -0.02, "by_the_learned_potential_alone": {"barrier_in_all_three_directions_eV": 1.33, "energies_along_the_limiting_hop_without_size_correction_eV": [0.0, 0.14, 0.29, 0.42, 0.66, 1.07, 1.35, 1.1, 0.63, 0.13, 0.0], "limiting_hop_bows_by_Å": 0.5}}, "ground_state": {"method": "r²SCAN", "program": "dft", "energy_above_hull_meV_per_atom": 0, "magnetic_order": "none"}, "notes_on_the_results": {"notes": ["For the vacancy, DFT's energy is that of a structure which the potential relaxed and DFT didn't, since DFT's forces on it were already small.", "On the potential's vacancy and saddle, r²SCAN found forces of 0.08 eV/Å (rms). Relaxing the saddle in r²SCAN moved atoms by up to 0.05 Å. That took 1 step for the saddle.", "Of 3 candidate hops, the potential has a finished band for each. With no correction for the cell's size, it has the limiting hop's top at 1.35 eV. The lowest hop that this calculation left to the potential is one of 7.54 Å along b, with its top at 1.53 eV.", "The easiest path, which crosses the crystal along b, takes 1.18 eV, by a calculation that rests partly on structures which only the potential relaxed.", "In the supercell the potential has 1.16 eV for the saddle that limits its own easiest path, and on the same structures, with no atom moved, a second potential, PET-OMat, has 1.20 eV."]}, "run_times": {"this_property": ["The learned potential PET-MAD, relaxations and nudged elastic bands for a vacancy's hops, then single points of the smaller cell in PET-OMat (119 atoms, at least 3 paths, minima and saddles relaxed again with 239 atoms): 16 min on 16 vCPUs (AMD EPYC).", "The learned potential PET-MAD, finite-difference Hessian to precondition DFT's steps, 3 runs (119 atoms): 2.3 to 2.7 min each on 4 vCPUs (AMD EPYC), summing to 7.5 min.", "r²SCAN single point, 5 runs (119 atoms, 1 k-point, charged cell): 9 to 28 s each on 16 vCPUs, summing to 93 s.", "Together these used 5.3 vCPU-hours."]}}